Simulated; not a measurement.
{"formula": "Ga2P3O9F3", "space_group": "P6_3/m", "property": "electric field gradients and quadrupole couplings", "method": {"name": "r²SCAN", "program": "dft", "known_error": "In our tests on 74 crystals, 83 quadrupole couplings of various elements lay typically 10% from the measured ones, and within 25% four times in five, though small ones can be far off."}, "notes": ["The gradients are for atoms at rest. Vzz is the tensor's principal value of largest size. A coupling is the size of eQVzz/h, for the isotope's tabulated quadrupole moment Q (Stone, IAEA, INDC(NDS)-0833, 2021). A site's number counts its element's sites in the structure's order.", "The remaining notes are on the crystal's structure and ground state.", "The gap in r²SCAN is typically 20 to 30% too narrow, by our tests."], "values": {"sites": {"Ga": {"Vzz_1e21_V_per_m2": 1.03, "asymmetry": 0.0, "Vzz_axis": "along c", "isotope": "69Ga", "quadrupole_coupling_size_MHz": 4.28, "highest_NQR_line_MHz": 2.14}, "P": {"Vzz_1e21_V_per_m2": 4.45, "asymmetry": 0.18}, "O1": {"Vzz_1e21_V_per_m2": 10.2, "asymmetry": 0.75, "isotope": "17O", "quadrupole_coupling_size_MHz": 6.31, "highest_NQR_line_MHz": 1.74}, "O2": {"Vzz_1e21_V_per_m2": 11.4, "asymmetry": 0.23, "isotope": "17O", "quadrupole_coupling_size_MHz": 7.04, "highest_NQR_line_MHz": 2.09}, "F": {"Vzz_1e21_V_per_m2": 17.0, "asymmetry": 0.03}}}, "structure": {"cell": {"a": 8.246, "c": 7.247}, "sites": [["Ga", "4f", "1/3", "2/3", 0.0495], ["P", "6h", 0.3742, 0.0435, 0.25], ["O", "6h", 0.1381, 0.5226, 0.25], ["O", "12i", 0.1533, 0.7039, 0.5744], ["F", "6h", 0.0253, 0.1893, 0.25]], "relaxed_in": "r²SCAN", "starting_structure": "a guess, made by putting other elements into another crystal's structure, and relaxing or resizing it with learned potentials"}, "ground_state": {"method": "r²SCAN", "program": "dft", "energy_above_hull_meV_per_atom": 0, "magnetic_order": "none"}, "notes_on_the_results": {"notes": ["By Löwdin's projections, Ga's p orbital along the axis of Vzz holds 0.40 electrons, and the two across it 0.40 each on average. These counts move charge from anions to cations, so they compare only between sites with like neighbours, and to about 0.03 electron. In our tests an imbalance of under 0.2 electron followed the gradient poorly."]}, "run_times": {"this_property": ["r²SCAN single point with electric field gradients (34 atoms, 5×5×5 k-mesh): 7 s on 16 vCPUs (AMD EPYC).", "r²SCAN single point (34 atoms, 5×5×5 k-mesh): 12 s on 16 vCPUs (AMD EPYC).", "Together these used 5.1 vCPU-minutes."]}}